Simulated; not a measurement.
{"formula": "Y4RuPd3", "space_group": "P4/mmm", "property": "plasma frequency and Fermi velocity", "method": {"name": "r²SCAN", "program": "The DFT code and BoltzTraP2 26.3.1", "known_error": "In our tests on 28 metals, its plasma frequencies missed the measured ones by 13% in the median and were mostly too high, most of all in the magnets Fe and FeSn, at 1.7 and 2.6 times the measured."}, "notes": ["BoltzTraP2 interpolated the bands from 330 irreducible k-points. The sums over the Fermi surface are at 300 K, without spin–orbit coupling. The plasma frequency is Drude's, unscreened. All electrons are taken to have one mean free path λ, which isn't calculated. Correlations that make electrons heavier are left out."], "structure": {"cell": {"a": 3.449, "c": 14.05}, "sites": [["Y", "2g", 0, 0, 0.1178], ["Y", "2g", 0, 0, 0.3735], ["Ru", "1c", 0.5, 0.5, 0], ["Pd", "1d", 0.5, 0.5, 0.5], ["Pd", "2h", 0.5, 0.5, 0.2488]], "relaxed_in": "r²SCAN", "starting_structure": "a calculated one from the Alexandria database"}, "values": {"plasma_frequency_eV": 4.98, "rms_fermi_velocity_1e5_m_per_s": 6.83, "resistivity_times_mean_free_path_1e-16_ohm_m2": 14.1, "lowest_plasma_frequency_eV": 4.62, "highest_plasma_frequency_eV": 5.62, "resistivity_times_mean_free_path_along_best_axis_1e-16_ohm_m2": 11.4, "resistivity_times_mean_free_path_along_worst_axis_1e-16_ohm_m2": 16.0}, "ground_state": {"method": "r²SCAN", "program": "dft", "energy_above_hull_meV_per_atom": 15, "magnetic_order": "none"}, "notes_on_the_results": {"notes": ["The plasma frequency is 4.62 eV in the ab plane and 5.62 along c, with a root mean square of 4.98. On their own k-mesh, these sums have 0.42 states per eV and atom at the Fermi level.", "The resistivity times λ is 16.0 × 10⁻¹⁶ Ω m² in the ab plane and 11.4 along c, with a harmonic mean of 14.1."]}, "run_times": {"this_property": ["r²SCAN single point with band energies, 2 runs (8 atoms, 256 k-points): 17 s (bands at 63 k-points) and 19 s (bands at 128 k-points) on 4 vCPUs (AMD EPYC).", "r²SCAN single point with band energies, 3 runs (8 atoms, 256 k-points): from 10 s (bands at 330 k-points) to 12 s (bands at 320 k-points) on 16 vCPUs (AMD EPYC), summing to 33 s.", "BoltzTraP2, band interpolation and Boltzmann transport, 3 runs (8 atoms, 6 bands): from 7 s (63 irreducible k-points) to 9 s (330 irreducible k-points) on 4 vCPUs (AMD EPYC), summing to 24 s.", "Together these used 13 vCPU-minutes."]}}